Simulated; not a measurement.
{"formula": "C2H8MnN10", "space_group": "P2_1", "property": "Bader charges", "method": {"name": "r²SCAN+rVV10, with Bader's analysis of the density", "program": "our DFT code", "known_error": "In our tests on over 100 crystals, our DFT code's and VASP's mean charges of an element differed by 0.01 e in the median, and by about 0.3 e at most, in perchlorates, where our DFT code's match a calculation with all the electrons."}, "notes": ["Sites are numbered by element in the order of the structure's list, and are given only where an element's atoms differ by 0.05 e or more.", "A Bader charge is not an oxidation state: in a salt it's usually smaller, and in an alloy it also counts how the atoms share the space.", "Our own script averages the atoms' charges, and gives any maximum of the density on a bond between two like atoms of a non-metal or metalloid to those atoms.", "The remaining notes are on the crystal's structure and ground state.", "r²SCAN makes azides too stable beside N₂. So an azide can seem stable though the real one would release energy by giving off N₂.", "Without a U, the gap in r²SCAN+rVV10 of a compound with moments on an open d shell can be several times too narrow.", "r²SCAN+rVV10 can choose the wrong magnetic order, or give one to a crystal that really has none."], "caution": "The crystal's structure or ground state is in some doubt; see the notes after the results.", "values": {"mean_charges_e": {"Mn": 1.57, "C": 0.25, "N": -0.35, "H": 0.18}, "charges_of_unlike_sites_e": {"N1": -0.31, "N2": -0.25, "N3": -0.21, "N4": -0.2, "N5": -0.3, "N6": -0.34, "N7": -0.28, "N8": -0.21, "N9": -1.12, "N10": -0.31, "H1": 0.08, "H2": 0.08, "H3": 0.49, "H4": 0.48, "H5": 0.1, "H6": 0.07, "H7": 0.06, "H8": 0.09}, "mean_basin_volumes_Å3": {"Mn": 9.8, "C": 9.8, "N": 13.7, "H": 5.1}}, "structure": {"cell": {"a": 6.088, "b": 9.895, "c": 6.912, "beta": 93.94}, "sites": [["Mn", "2a", 0.0899, 0.001, 0.2579], ["C", "2a", 0.3766, 0.4044, 0.273], ["C", "2a", 0.5002, 0.1338, 0.8166], ["N", "2a", 0.0268, 0.1224, 0.5105], ["N", "2a", 0.0261, 0.174, 0.0684], ["N", "2a", 0.059, 0.728, 0.4773], ["N", "2a", 0.0705, 0.7731, 0.9691], ["N", "2a", 0.1487, 0.832, 0.4635], ["N", "2a", 0.1669, 0.8736, 0.0121], ["N", "2a", 0.2495, 0.4352, 0.7818], ["N", "2a", 0.4058, 0.4915, 0.733], ["N", "2a", 0.4358, 0.9991, 0.739], ["N", "2a", 0.4382, 0.0495, 0.3146], ["H", "2a", 0.2495, 0.4527, 0.3527], ["H", "2a", 0.3123, 0.3817, 0.126], ["H", "2a", 0.3216, 0.9559, 0.8257], ["H", "2a", 0.359, 0.0113, 0.6036], ["H", "2a", 0.3523, 0.1927, 0.8342], ["H", "2a", 0.3981, 0.6839, 0.2852], ["H", "2a", 0.4072, 0.6204, 0.0447], ["H", "2a", 0.4356, 0.3124, 0.3458]], "relaxed_in": "r²SCAN+rVV10", "starting_structure": "a measured one from the Crystallography Open Database"}, "ground_state": {"method": "r²SCAN+rVV10", "program": "our DFT code", "energy_above_hull_meV_per_atom": 297, "magnetic_order": "antiferromagnetic"}, "notes_on_the_results": {"notes": ["The remaining notes are on the crystal's structure and ground state.", "Its volume ends 7% smaller than in the measured structure from which it began."]}, "run_times": {"this_property": ["Our DFT code, r²SCAN+rVV10 single point with Bader charges (84 atoms, 54 k-points, spin-polarised): 3.8 min on 16 vCPUs (AMD EPYC)."]}}